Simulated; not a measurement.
{"formula": "In", "space_group": "Fm-3m", "property": "sound speeds, the Debye temperature, and rough estimates of the thermal conductivity", "method": {"name": "Christoffel's equation for sound, starting from the crystal as relaxed in BEEF-vdW", "program": "VASP 6.6.1", "run_in": "BEEF-vdW", "by_quantity": ["Debye temperature, longitudinal speed of sound, transverse speed of sound: BEEF-vdW, from the elastic constants"], "in_general": "The elastic constants, from strained cells in the ground state's own method, give the speeds and the Debye temperature. Cahill's model gives the conductivity of a glass, and Slack's formula a rough one for the crystal, with no scattering calculated and the anharmonicity guessed from Poisson's ratio. In our test on 51 measured crystals, with r²SCAN's elastic constants, Slack's was typically off by a factor of 2.6, either way. The ground state's own program gives the stresses. Our own scripts fit the elastic constants to them, and apply the published formulas."}, "values": {"longitudinal_sound_speed_of_a_polycrystal_in_km/s": 2.26, "shear_sound_speed_of_a_polycrystal_in_km/s": 0.67, "Debye_mean_of_the_sound_speeds_in_km/s": 0.74, "highest_sound_speed_in_any_direction_in_km/s": 2.39, "lowest_sound_speed_in_any_direction_in_km/s": 0.37, "acoustic_impedance_of_a_polycrystal_in_MRayl": 15.0, "Debye_temperature_from_the_elastic_constants_in_K": 71, "least_lattice_thermal_conductivity_at_300_K_by_Cahill's_model_in_W/(m_K)": 0.21, "lattice_thermal_conductivity_at_300_K_by_Slack's_formula_in_W/(m_K)": null}, "structure": {"cell": {"a": 4.863}, "sites": [["In", "4a", 0, 0, 0]], "relaxed_in": "BEEF-vdW", "starting_structure": "a measured one from the Crystallography Open Database"}, "notes_on_the_results": {"notes": ["Sound, from the elastic constants by VASP's BEEF-vdW: in a polycrystal 2.26 km/s lengthwise and 0.67 in shear, from a bulk modulus of 29.8 GPa, a shear modulus of 3.0 GPa and a density of 6.63 g/cm³. Its acoustic impedance is 15.0 MRayl.", "The three waves' speeds in km/s are 2.16, 0.97 and 0.97 along a. Over all directions they range from 0.37 to 2.39.", "Debye temperature: 71 K, from a mean speed of 0.74 km/s, which is over the single crystal's directions and weights the slowest waves most.", "Cahill's model gives 0.21 W/(m K) at 300 K for the conductivity that its lattice would have as a glass, which is roughly the least that it could have.", "In BEEF-vdW it is a metal, whose electrons carry and scatter heat, so Slack's estimate is left out."]}, "run_times": {"this_calculation": ["The learned potential PET-OMat, finite-difference Hessian to precondition DFT's relaxation, 4 runs (1 atom): 1 s each on 4 vCPUs (AMD EPYC), summing to 4 s.", "VASP, BEEF-vdW relaxation in a fixed cell for the elastic constants, 4 runs (1 atom, 24×24×24 k-mesh, 1 step): 1.8 to 2.2 min each on 16 vCPUs, summing to 8.0 min.", "Together these used 2.1 vCPU-hours."]}}